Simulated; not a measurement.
{"material": "amorphous Al₃O₃N", "defect": "P in place of Al", "method": "These results are calculated by density functional theory, in the hybrid HSE06 unless a key names another functional. The film is modelled by 6 periodic cells, with no surface, which were chosen from 12 for a low energy and a wide gap. First the learned potential PET-MAD-S 1.6 quenched them from the melt at about 60 K/ps, with springs to keep hot anions from pairing. r²SCAN then aged each by keeping whichever of over 100 local disturbances lowered it, and r²SCAN+rVV10 relaxed it to zero stress. Plain r²SCAN then relaxed its atoms once more. Each site is a random Al atom of a cell. The film only relaxes about the defect, and isn't melted or annealed with it, so an impurity that was there during growth may be bonded otherwise. Our plane-wave PAW DFT code relaxed each charge at fixed volume and spin, first in r²SCAN (500 eV) from distorted starts and from the neighbouring charges' structures, and then in HSE06 (450 eV) from the best of those, at the k-point (¼, ¼, ¼), with Γ too for the band edges. Spin–orbit coupling and zero-point motion are left out. Charged cells have Kumagai and Oba's correction, and vertical levels that of Gake et al., both in our own code, with the film's dielectric constants from perturbation theory in r²SCAN, at Γ in one to three of its cells.", "known_error": "In our tests, mostly on vacancies, H and main-group guests in oxides and nitrides, a site's thermodynamic level in HSE06 moved by 0.05 eV in VASP at the same structures (root mean square), by 0.2 in a cell four times as large, and by 0.2 with 60% more starts, which moved a mean of six sites by 0.1. Most hardly moved, and a few by 1 eV or more. Those starts moved HSE06's vertical levels by 0.4 eV, and formation energies in both HSE06 and r²SCAN by 0.2, apart from two sites in Si₃N₄. Where we compared them, HSE06's gaps of such cells lay from about 1.5 eV under measured ones (SiO₂ and AlN) to about 1 over (Nb₂O₅), so whether a level near an edge is in a real film's gap isn't settled.", "check_against_measurements": "We found no measured level of an identified defect in an amorphous nitride. In HSE06, eleven vertical levels in amorphous oxides were 0.9 eV from measured absorption, photoemission and detrapping energies (root mean square), which misses our bar of 0.6, though an absorption also has the attraction that these leave out. The error in a change was 1.2 eV, against 2.1 for predicting none. HSE06's thermodynamic levels in two silicate glasses failed against redox potentials in melts: under 80% of pairs were in order, and changes were worse than predicting none. A melt compensates each charge and these cells don't, and the errors follow the defect's charge, by about 1 eV for each unit.", "definitions": "A level is the Fermi level at which two relaxed charges are equal in energy, whatever barrier lies between them. A vertical level keeps the atoms of its first charge, and has no attraction between electron and hole. Each method's edges are its own highest filled and lowest empty levels of the same cell with nothing added. They can be tail states, and they and the film's own traps can lie on the miscoordinated atoms that a fast quench leaves. U is the level at which a charge gains an electron less that at which it loses one. It is given only at sites where every carrier is on or beside the defect, and the spin on the P changes in both steps with no bond between anions made or broken, so its mean needn't be the difference of the mean levels. A carrier counts as spread if under about half of it lies in a sphere of 15 atoms' volume. So small a cell can't hold a shallow, hydrogen-like state. A state with no unpaired electron is spin-restricted. Each method has its own state of each charge, which is the lowest that it found, except that one with a spread carrier has to be 0.7 eV lower to count, and one with a carrier trapped elsewhere 0.5 eV. Charges that weren't tried can be lower, as the film itself can trap further carriers. A bond is any contact within 0.45 Å of the covalent radii's sum that no third atom bridges at over 80°. Formation energies have the Fermi level at the method's own valence edge, and exchange atoms with black P and fcc Al. They leave out what the glass itself gained, where undoing the defect shows a gain. If the P held all the change, its formal valence would be the charge plus 3. An atom's spin or share is that in its Voronoi cell.", "charges_tried": ["+2", "+1", "0", "−1"], "site": "2 of 6", "place_angstrom": [2.16, 9.0, 0.1], "bonds_of_the_Al_that_was_there_in_r2scan": "O at 1.80, O at 1.81, O at 1.82, O at 1.96, N at 1.99 Å", "the_host_cells_atoms_by_number_of_bonds_in_r2scan": {"Al": {"4": 33, "5": 14, "6": 1}, "N": {"4": 16}, "O": {"2": 1, "3": 46, "4": 1}}, "structure_before_relaxing_made_from_the_r2scan_host": {"lattice_angstrom": [[10.83, -0.021, -0.147], [-0.018, 10.621, 0.015], [-0.146, 0.015, 10.441]], "positions_angstrom": {"Al1": [10.69, 5.09, 6.1], "Al2": [5.33, 10.4, 3.78], "Al3": [3.83, 0.73, 1.38], "Al4": [0.95, 2.64, 6.53], "Al5": [10.08, 8.61, 6.7], "Al6": [8.13, 3.46, 7.27], "Al7": [7.91, 5.09, 4.01], "Al8": [6.47, 2.72, 2.48], "Al9": [2.58, 6.71, 5.22], "Al10": [0.28, -0.1, 8.35], "Al11": [0.52, 5.83, 0.44], "Al12": [1.4, 1.16, 0.45], "Al13": [2.4, 9.8, 6.02], "Al14": [5.52, 9.74, 6.76], "Al15": [6.26, 5.84, 8.37], "Al16": [10.57, 10.01, 4.4], "Al17": [7.61, 9.39, 5.25], "Al18": [5.13, 4.28, 5.08], "Al19": [6.81, 8.02, 2.64], "Al20": [9.78, 3.62, 1.84], "Al21": [5.9, 6.08, 0.78], "Al22": [2.0, 3.89, 9.03], "Al23": [5.61, 6.8, 5.37], "Al24": [7.56, 3.8, 10.16], "Al25": [9.07, 10.27, 0.11], "Al26": [6.55, 1.73, 5.51], "Al27": [9.34, 2.59, 4.32], "Al28": [3.84, 0.28, 8.81], "Al29": [3.45, 6.28, -0.08], "Al30": [4.07, 6.45, 3.14], "Al31": [4.03, 7.61, 7.81], "Al32": [8.48, 0.0, 2.88], "Al33": [1.47, 7.63, 7.89], "Al34": [8.14, 0.36, 7.85], "Al35": [9.42, 7.2, 4.07], "Al36": [9.36, 6.21, 8.26], "Al37": [2.45, 9.14, 3.05], "Al38": [1.61, 2.55, 3.37], "Al39": [6.6, 0.96, -0.03], "Al40": [8.26, 7.08, 0.03], "Al41": [3.68, 1.49, 5.9], "Al42": [1.11, 5.94, 3.24], "Al43": [5.14, 3.01, 8.13], "Al44": [5.31, 8.86, -0.07], "Al45": [10.78, 8.47, 1.59], "Al46": [10.2, 2.21, 9.25], "Al47": [3.98, 3.88, 2.24], "N48": [4.31, 5.56, 1.53], "N49": [4.08, 5.74, 4.91], "N50": [10.48, 0.5, 9.99], "N51": [4.77, 9.23, 8.45], "N52": [2.74, 0.24, 10.27], "N53": [6.61, 7.81, 0.82], "N54": [2.71, 8.03, 6.5], "N55": [2.49, 7.31, 3.38], "N56": [9.31, 8.7, 5.09], "N57": [7.06, 0.17, 6.4], "N58": [6.74, 4.03, 8.42], "N59": [4.36, 10.44, 5.41], "N60": [8.26, 3.55, 3.0], "N61": [5.06, 2.73, 6.18], "N62": [-0.16, 6.99, 7.38], "N63": [7.04, 9.61, 3.5], "O64": [1.22, 4.16, 7.43], "O65": [0.57, 9.86, 6.54], "O66": [10.7, 7.27, 2.91], "O67": [7.95, 6.73, 3.15], "O68": [5.43, 3.91, 3.37], "O69": [5.04, 6.16, 9.61], "O70": [2.9, 0.61, 7.28], "O71": [1.05, 7.47, 0.61], "O72": [1.55, 9.93, 4.37], "O73": [9.31, 0.78, 4.34], "O74": [8.66, 2.04, 8.21], "O75": [3.65, 3.57, 8.73], "O76": [5.44, 7.45, 3.58], "O77": [5.31, 1.39, 8.89], "O78": [1.87, 5.15, 10.28], "O79": [1.11, 5.73, 5.05], "O80": [7.54, -0.07, 9.43], "O81": [1.16, 2.73, -0.46], "O82": [10.95, 5.01, 1.82], "O83": [4.59, 2.29, 1.76], "O84": [6.26, 1.41, 3.76], "O85": [10.7, 2.56, 2.94], "O86": [9.31, 8.52, 0.47], "O87": [3.93, 10.11, 2.73], "O88": [5.23, 6.51, 7.14], "O89": [6.66, 5.3, 5.25], "O90": [7.48, 5.35, 0.52], "O91": [7.72, 6.85, 8.64], "O92": [2.14, 1.5, 2.04], "O93": [9.98, 9.72, 2.68], "O94": [10.52, 3.32, 5.43], "O95": [9.37, 5.64, 4.89], "O96": [2.41, 4.09, 3.03], "O97": [6.35, 8.34, 5.93], "O98": [9.41, 3.28, 0.08], "O99": [9.66, 6.06, 9.97], "O100": [9.35, 4.68, 7.42], "O101": [9.41, 9.77, 7.85], "O102": [1.44, 9.54, 1.67], "O103": [2.12, 2.13, 5.17], "O104": [2.76, 6.8, 8.72], "O105": [6.78, 2.63, 0.64], "O106": [5.39, 10.5, 0.67], "O107": [8.13, 0.56, 1.3], "O108": [7.92, 2.83, 5.64], "O109": [3.71, 8.1, 0.36], "O110": [0.3, 1.59, 7.77], "O111": [1.25, 9.09, 8.89], "P112": [2.16, 9.0, 0.1]}}, "gap_in_hse06_ev": 4.77, "gap_in_r2scan_ev": 3.84, "levels": [{"charges": "+2/+1", "above_valence_edge_in_hse06_ev": 4.45, "below_conduction_edge_in_hse06_ev": 0.31, "above_valence_edge_in_r2scan_ev": 3.6}, {"charges": "+1/0", "above_valence_edge_in_hse06_ev": 2.26, "below_conduction_edge_in_hse06_ev": 2.51, "above_valence_edge_in_r2scan_ev": 1.68}, {"charges": "0/−1", "above_valence_edge_in_hse06_ev": 5.08, "below_conduction_edge_in_hse06_ev": -0.32, "above_valence_edge_in_r2scan_ev": 4.27, "notes_on_hse06": ["Here it lies above the conduction edge, so charge −1 is at best metastable."]}, {"charges": "+2/0", "above_valence_edge_in_hse06_ev": 3.36, "below_conduction_edge_in_hse06_ev": 1.41, "above_valence_edge_in_r2scan_ev": 2.64}], "vertical_levels": [{"from_charge": "+1", "to_charge": "+2", "above_valence_edge_in_hse06_ev": 0.77, "below_conduction_edge_in_hse06_ev": 3.99}, {"from_charge": "+1", "to_charge": "0", "above_valence_edge_in_hse06_ev": 4.71, "below_conduction_edge_in_hse06_ev": 0.06}, {"from_charge": "0", "to_charge": "+1", "above_valence_edge_in_hse06_ev": 0.35, "below_conduction_edge_in_hse06_ev": 4.42}, {"from_charge": "−1", "to_charge": "0", "above_valence_edge_in_hse06_ev": 2.67, "below_conduction_edge_in_hse06_ev": 2.09}], "u_by_charge_in_hse06_ev": {"+1": -2.19, "0": 2.82}, "states_in_hse06": [{"charge": "+2", "unpaired_electrons": 0, "lowest_of_the_charges_tried_at_fermi_levels": "below 3.36 eV", "formation_energy_in_r2scan_ev": 0.11, "correction_included_in_hse06_ev": 0.91, "bonds_of_the_added_P": "O at 1.51, O at 1.55, O at 1.60, N at 1.62 Å", "unpaired_electrons_tried_in_either_method": [0], "starts": {"HSE06": 1, "r²SCAN": 8}, "largest_force_ev_per_angstrom": 0.007, "relaxed_positions_of_atoms_that_moved_over_0.15_angstrom": {"Al11": [0.35, 5.52, 0.55], "Al13": [2.49, 9.71, 6.12], "Al16": [10.49, 9.98, 4.17], "Al21": [5.73, 6.29, 0.61], "Al28": [4.0, 0.31, 8.79], "Al29": [2.81, 6.5, 0.24], "Al31": [4.15, 7.43, 8.08], "Al44": [5.98, 9.17, -0.35], "Al45": [10.8, 8.3, 1.54], "Al47": [3.93, 4.0, 2.14], "N48": [4.16, 5.74, 1.43], "N54": [2.87, 7.96, 6.62], "O65": [0.84, 9.53, 7.04], "O69": [5.15, 6.53, 9.41], "O71": [1.15, 7.03, 1.0], "O72": [1.45, 9.91, 4.48], "O74": [8.54, 1.95, 8.33], "O78": [1.69, 5.02, 10.27], "O80": [7.41, -0.31, 9.49], "O82": [10.78, 4.94, 2.01], "O83": [4.54, 2.4, 1.67], "O86": [9.42, 8.43, 0.37], "O90": [7.31, 5.44, 0.49], "O93": [9.98, 9.75, 2.48], "O100": [9.43, 4.57, 7.49], "O102": [1.5, 9.45, 1.5], "O104": [2.67, 6.85, 8.91], "O109": [3.43, 8.33, 0.41], "O111": [1.26, 9.03, 9.4], "P112": [2.35, 9.35, 0.15]}}, {"charge": "+1", "unpaired_electrons": 1, "carriers": "on or beside the defect", "formation_energy_in_r2scan_ev": 3.71, "correction_included_in_hse06_ev": 0.28, "bonds_of_the_added_P": "O at 1.62, O at 1.65, N at 1.65, O at 2.00 Å", "atoms_with_most_spin": [{"atom": "P112", "spin": 0.44}, {"atom": "O111", "spin": 0.24, "from_the_added_atom_angstrom": 2.0, "bonds": "Al at 1.79, Al at 1.79, P at 2.00 Å"}], "other_minima": [{"uncorrected_energy_over_this_in_hse06_ev": -0.26, "unpaired_electrons": 1, "carriers": "some trapped elsewhere in the film"}], "unpaired_electrons_tried_in_either_method": [1], "starts": {"HSE06": 2, "r²SCAN": 17}, "largest_force_ev_per_angstrom": 0.03, "relaxed_positions_of_atoms_that_moved_over_0.15_angstrom": {"Al11": [0.35, 5.57, 0.55], "Al21": [5.75, 6.22, 0.65], "Al29": [2.83, 6.48, 0.27], "Al31": [4.11, 7.47, 8.05], "Al44": [5.43, 8.94, -0.12], "N48": [4.16, 5.7, 1.45], "O69": [5.13, 6.59, 9.45], "O71": [1.19, 7.04, 1.01], "O78": [1.67, 5.05, 10.24], "O82": [10.8, 4.91, 1.97], "O90": [7.32, 5.4, 0.46], "O102": [1.57, 9.45, 1.56], "O104": [2.68, 6.91, 8.97], "O109": [3.67, 8.39, 0.49], "O111": [1.29, 9.24, 8.79], "P112": [2.36, 9.27, 0.12]}}, {"charge": "0", "unpaired_electrons": 0, "carriers": "on or beside the defect", "lowest_of_the_charges_tried_at_fermi_levels": "above 3.36 eV", "formation_energy_in_r2scan_ev": 5.38, "bonds_of_the_added_P": "O at 1.66, O at 1.68, N at 1.70 Å", "unpaired_electrons_tried_in_either_method": [0, 2], "starts": {"HSE06": 1, "r²SCAN": 30}, "largest_force_ev_per_angstrom": 0.03, "relaxed_positions_of_atoms_that_moved_over_0.15_angstrom": {"Al5": [10.22, 8.63, 6.81], "Al10": [0.1, 0.0, 8.22], "Al11": [0.37, 5.56, 0.54], "Al21": [5.77, 6.23, 0.66], "Al29": [2.86, 6.49, 0.28], "Al31": [4.08, 7.51, 8.05], "Al34": [7.99, 0.39, 7.87], "N48": [4.2, 5.68, 1.45], "N62": [-0.14, 6.83, 7.28], "O65": [0.53, 10.12, 6.34], "O69": [5.14, 6.61, 9.47], "O71": [1.23, 7.0, 1.08], "O74": [8.52, 2.04, 8.33], "O78": [1.69, 5.06, 10.23], "O82": [10.8, 4.91, 1.96], "O90": [7.35, 5.41, 0.46], "O100": [9.41, 4.57, 7.52], "O101": [9.28, 9.91, 7.66], "O102": [1.6, 9.43, 1.55], "O104": [2.68, 6.91, 8.97], "O109": [3.73, 8.37, 0.59], "O110": [0.17, 1.7, 7.74], "O111": [0.6, 8.96, 8.41], "P112": [2.39, 9.23, 0.08]}}, {"charge": "−1", "unpaired_electrons": 1, "carriers": "on or beside the defect", "formation_energy_in_r2scan_ev": 9.65, "correction_included_in_hse06_ev": 0.11, "bonds_of_the_added_P": "O at 1.69, N at 1.71 Å", "atoms_with_most_spin": [{"atom": "P112", "spin": 0.58}], "unpaired_electrons_tried_in_either_method": [1], "starts": {"HSE06": 1, "r²SCAN": 17}, "largest_force_ev_per_angstrom": 0.046, "relaxed_positions_of_atoms_that_moved_over_0.15_angstrom": {"Al5": [10.18, 8.59, 6.83], "Al10": [0.05, -0.05, 8.25], "Al11": [0.39, 5.56, 0.56], "Al12": [1.33, 0.92, 0.54], "Al21": [5.78, 6.23, 0.64], "Al29": [2.87, 6.48, 0.28], "Al31": [4.09, 7.51, 8.06], "Al34": [7.96, 0.38, 7.88], "Al42": [1.11, 6.1, 3.14], "Al44": [5.5, 8.94, -0.12], "N48": [4.21, 5.69, 1.45], "N62": [-0.12, 6.79, 7.26], "O65": [0.52, 10.05, 6.4], "O69": [5.16, 6.57, 9.45], "O71": [1.28, 6.97, 1.13], "O74": [8.52, 2.03, 8.35], "O78": [1.7, 5.0, 10.26], "O81": [1.18, 2.56, -0.43], "O82": [10.79, 4.92, 1.99], "O100": [9.41, 4.56, 7.51], "O101": [9.23, 9.9, 7.64], "O104": [2.69, 6.82, 8.95], "O109": [3.81, 8.34, 0.46], "O111": [0.47, 8.87, 8.49], "P112": [2.63, 9.21, -0.37]}}]}